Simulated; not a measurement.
{"formula": "Cu4Au3Ga4", "space_group": "P1", "property": "Bader charges", "method": {"name": "r²SCAN, with Bader's analysis of the density", "program": "our DFT code", "known_error": "In our tests on over 100 crystals, our DFT code's and VASP's mean charges of an element differed by 0.01 e in the median, and by about 0.3 e at most, in perchlorates, where our DFT code's match a calculation with all the electrons."}, "notes": ["Sites are numbered by element in the order of the structure's list, and are given only where an element's atoms differ by 0.05 e or more.", "A Bader charge is not an oxidation state: in a salt it's usually smaller, and in an alloy it also counts how the atoms share the space.", "Our own script averages the atoms' charges, and gives any maximum of the density on a bond between two like atoms of a non-metal or metalloid to those atoms.", "Electrons between the atoms, as in an electride, count as an atom's unless the density has a maximum there.", "The values leave out spin–orbit coupling.", "The remaining notes are on the crystal's structure and ground state.", "The crystal's structure is within 0.1 Å of space group Imm2."], "values": {"mean_charges_e": {"Cu": 0.13, "Au": -0.66, "Ga": 0.36}, "charges_of_unlike_sites_e": {"Cu1": 0.08, "Cu2": 0.14, "Cu3": 0.06, "Cu4": 0.24, "Au1": -0.72, "Au2": -0.64, "Au3": -0.61, "Ga1": 0.23, "Ga2": 0.46, "Ga3": 0.51, "Ga4": 0.24}, "mean_basin_volumes_Å3": {"Cu": 12.5, "Au": 19.9, "Ga": 13.7}}, "structure": {"cell": {"a": 3.007, "b": 4.283, "c": 13.071, "alpha": 99.57, "beta": 96.4, "gamma": 89.95}, "sites": [["Cu", "1a", 0, 0, 0], ["Cu", "1a", 0.1227, 0.6214, 0.245], ["Cu", "1a", 0.3561, 0.3588, 0.7185], ["Cu", "1a", 0.7079, 0.7087, 0.4187], ["Au", "1a", 0.1829, 0.1831, 0.3677], ["Au", "1a", 0.537, 0.5354, 0.0701], ["Au", "1a", 0.8176, 0.822, 0.6452], ["Ga", "1a", 0.4124, 0.9139, 0.8286], ["Ga", "1a", 0.5966, 0.0966, 0.1923], ["Ga", "1a", 0.7659, 0.2671, 0.5367], ["Ga", "1a", 0.9438, 0.4443, 0.8889]], "relaxed_in": "r²SCAN", "starting_structure": "a calculated one from the Alexandria database"}, "ground_state": {"method": "r²SCAN", "program": "our DFT code", "energy_above_hull_meV_per_atom": 110, "magnetic_order": "none"}, "run_times": {"this_property": ["Our DFT code, r²SCAN single point with Bader charges (11 atoms, 594 k-points): 73 s on 16 vCPUs (Intel Xeon)."]}}